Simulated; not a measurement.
{"formula": "LuMnSi", "space_group": "Pnma", "property": "magnetic ground state among collinear orders", "method": {"name": "r²SCAN", "program": "dft", "known_error": "On metals of V to Ni other than oxides and halides in our tests, it told rightly whether a magnet has a net moment or is an antiferromagnet in 82 of 96, made strong magnets' net moments 14% too large on average, and gave moments to 13 of 22 that have no magnetic order. Its competing phases and elements may have used one too. Put on one zero, their energies agreed within 0.13 meV per atom in nine of ten, but about one magnetic run in fifty ended in another state."}, "notes": ["The moments are spins alone, and a site's is that within a sphere whose radius is about 0.4 of its atom's shortest bond.", "r²SCAN can give a metal moments that are too large, or that the real one lacks, and can choose the wrong order.", "r²SCAN's large moments on Mn made several metals' volumes over 5% too large in our tests."], "caution": "Some of these results are doubtful; see the notes after them.", "values": {"magnetic_order": "antiferromagnetic", "kind_of_order_is_decided_in_this_method": true, "net_moment_μB_per_formula_unit": 0.0, "site_moments_μB": {"Lu": [0.06, -0.06], "Mn": [3.49, -3.49]}, "list_of_orders": [{"order": "the ground state's order (spins opposed in all of the Mn–Mn pairs at 2.87 Å and none at 4.62 Å)", "energy_meV_per_magnetic_atom": -88}, {"order": "spins opposed in none of the Mn–Mn pairs at 2.87 Å and all at 4.62 Å", "energy_meV_per_magnetic_atom": -75}, {"order": "spins opposed in all of the Mn–Mn pairs at 2.87 Å and half at 4.62 Å", "energy_meV_per_magnetic_atom": -69}, {"order": "spins opposed in none of the Mn–Mn pairs at 2.87 Å and half at 4.62 Å", "energy_meV_per_magnetic_atom": -69}, {"order": "parallel spins", "energy_meV_per_magnetic_atom": 0}]}, "structure": {"cell": {"a": 6.79, "b": 4.017, "c": 7.851}, "sites": [["Lu", "4c", 0.0223, 0.25, 0.1825], ["Mn", "4c", 0.1443, 0.25, 0.5633], ["Si", "4c", 0.2742, 0.25, 0.8816]], "relaxed_in": "r²SCAN", "starting_structure": "a measured one from the Crystallography Open Database"}, "measured": ["The measured magnetic order is antiferromagnetic, in a spiral pattern, at 2 K, by neutron diffraction (Venturini et al., Journal of Alloys and Compounds, 1997).", "The measured ordered moment of its Mn atoms is 2.18 μB, at 2 K, by neutron diffraction (Venturini et al., Journal of Alloys and Compounds, 1997).", "A real order can be non-collinear, or repeat over a longer distance than any of the few arrangements that are calculated.", "An ordered moment that is measured by neutrons includes the orbital part, and in an antiferromagnet is lowered by zero-point fluctuations of the spins, while a calculated one is the spin within a sphere."], "ground_state": {"method": "r²SCAN", "program": "dft", "energy_above_hull_meV_per_atom": 0}, "notes_on_the_results": {"notes": ["By their coarse meshes of k-points, the list's energies can be several meV off.", "Spins are opposed in all of the Mn–Mn pairs at 2.98 Å and in none at 4.02 Å. The spins form alternating (010) layers, 2.0 Å apart.", "This is the lowest state found from 12 collinear starts. The list's distances and energies, per Mn, are from rougher runs with fewer k-points, on the structure relaxed from parallel spins. With the two compared states relaxed and with the full k-points, this state lies 123 meV per Mn below parallel spins. The list leaves out further states, from −66 up."]}}